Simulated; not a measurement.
{"formula": "Tm2Si2O7", "space_group": "C2/m", "property": "lattice thermal conductivity", "of": {"temperature_K": 600}, "method": {"name": "the phonons' Boltzmann equation with three-phonon, four-phonon and isotope scattering, and wave-like tunnelling between branches, on forces from r²SCAN", "program": "Our DFT code, phono3py 4.13 and FourPhonon 1.3, with our own scripts for the force constants", "known_error": "In our test of r²SCAN near 300 K on 44 crystals that are bonded in three dimensions, it lay typically 13% above single crystals' measured values and 50% above polycrystals', and one in ten was off by a factor of 2."}, "notes": ["The conductivity is a mean over directions, for the perfect lattice as it is at 0 K, whether or not that survives to this temperature.", "The force constants were fitted to the forces in 128 randomly displaced supercells, with Born charges found by perturbation theory in our DFT code with r²SCAN.", "The strongest bonds set the cubic forces' share, which says little of a loosely held atom.", "The carriers' medians are weighted by the heat that each mode carries, and that of the free path needn't be the product of the other two. These medians follow whichever modes still carry the heat, so more scattering can raise them.", "Branches are counted from the lowest at each wavevector.", "The phonons' mesh has 770 wavevectors, and a listed mode's share of the heat is that of all its equivalent wavevectors together. The modes nearest Γ also stand for the longer waves that the mesh misses, so their shares, and those of the lowest frequencies, depend on the mesh. The four-phonon rates are sampled at random, so the lifetime and share of a mode that is scattered mostly that way can be far off.", "Tunnelling between branches is in the conductivity, and is left out of the shares of the heat and of the medians.", "The 4f levels of Tm, which scatter phonons and hold heat in a real crystal, are left out.", "An element's sites are numbered in the order in which the structure lists them.", "Wavevectors q are in the reciprocal axes of the conventional cell. After ≡ comes the shortest equivalent one.", "Our tests of these vibrations against measurement had no crystal with a partly filled 4f shell in the core.", "The remaining notes are on the crystal's structure and ground state.", "Tm is calculated as trivalent, with its 4f electrons held in the core, so their moment and levels are left out. Its PAW file is pslibrary's, regenerated with an added f projector that was set by agreement with VASP.", "Tm's empty 4f level may really lie below the conduction band, and narrow the gap.", "The gap in r²SCAN is usually too narrow, unless a real 4f level lies inside it."], "values": {"conductivity_W_per_m_K": 4.3, "conductivity_by_axis_W_per_m_K": {"a": 5.3, "b": 3.2, "c": 4.2}, "isotopically_pure_conductivity_W_per_m_K": 4.3, "conductivity_in_100_nm_grains_W_per_m_K": 3.1, "conductivity_by_axis_within_one_100_nm_grain_W_per_m_K": {"a": 4.0, "b": 2.3, "c": 3.0}, "frequency_below_which_heat_is_carried_in_100_nm_grains_cm-1": {"50%": 76, "90%": 415}, "percent_of_heat_by_the_lowest_three_branches_in_100_nm_grains": 64, "lattice_thermal_diffusivity_mm2_per_s": 1.5, "isochoric_heat_capacity_MJ_per_m3_K": 2.91, "heat_carriers": {"median_free_path_nm": 26, "median_speed_km_per_s": 3.1, "median_lifetime_ps": 6.7, "percent_of_heat_capacity_that_carries_half_the_heat": 0.59}, "frequency_below_which_heat_is_carried_cm-1": {"50%": 60, "90%": 331}, "percent_of_heat_by_frequency_cm-1": {"0 to 100": 74, "100 to 200": 13, "200 to 300": 2, "300 to 400": 4, "400 to 500": 2, "500 to 600": 2, "over 600": 3}, "percent_of_heat_by_branch": {"1": 29, "2": 28, "3": 18, "4": 7, "5": 3, "6": 1, "7 to 33": 16}, "modes_that_carry_the_most_heat": [{"branch": 3, "at": "q = (0, 0, 1/11)", "equivalent_wavevectors": 2, "frequency_cm-1": 39, "speed_km_per_s": 6.0, "lifetime_ps": 33, "percent_of_heat": 3.8}, {"branch": 1, "at": "q = (0, 1/5, 1/11)", "equivalent_wavevectors": 4, "frequency_cm-1": 26, "speed_km_per_s": 2.9, "lifetime_ps": 61, "percent_of_heat": 3.2}, {"branch": 2, "at": "q = (1/7, 0, −1/11)", "equivalent_wavevectors": 2, "frequency_cm-1": 27, "speed_km_per_s": 3.1, "lifetime_ps": 75, "percent_of_heat": 2.5}, {"branch": 1, "at": "q = (1/7, 0, 0)", "equivalent_wavevectors": 2, "frequency_cm-1": 25, "speed_km_per_s": 3.7, "lifetime_ps": 50, "percent_of_heat": 2.5}, {"branch": 2, "at": "q = (0, 1/5, 1/11)", "equivalent_wavevectors": 4, "frequency_cm-1": 33, "speed_km_per_s": 4.0, "lifetime_ps": 23, "percent_of_heat": 2.3}, {"branch": 3, "at": "q = (1/7, 0, 0)", "equivalent_wavevectors": 2, "frequency_cm-1": 51, "speed_km_per_s": 7.0, "lifetime_ps": 13, "percent_of_heat": 2.3}, {"branch": 1, "at": "q = (1/7, 1/5, −1/11)", "equivalent_wavevectors": 4, "frequency_cm-1": 40, "speed_km_per_s": 4.0, "lifetime_ps": 22, "percent_of_heat": 2.2}, {"branch": 3, "at": "q = (0, 1/5, 0)", "equivalent_wavevectors": 2, "frequency_cm-1": 44, "speed_km_per_s": 5.5, "lifetime_ps": 16, "percent_of_heat": 2.0}], "heat_capacity_weighted_anharmonic_linewidth_percent_of_frequency": 3.8, "cubic_forces_at_classical_thermal_displacements_percent_of_harmonic": 19, "four_phonon_percent_of_heat_carrying_phonons_scattering": 19, "tunnelling_percent_of_conductivity": 10}, "structure": {"cell": {"a": 6.773, "b": 8.844, "c": 4.718, "beta": 102.02}, "sites": [["Tm", "4g", 0, 0.3073, 0], ["Si", "4i", 0.2201, 0, 0.4117], ["O", "2c", 0, 0, 0.5], ["O", "4i", 0.384, 0, 0.7162], ["O", "8j", 0.2366, 0.1513, 0.2199]], "relaxed_in": "r²SCAN", "starting_structure": "a measured one from the Crystallography Open Database"}, "ground_state": {"method": "r²SCAN", "program": "our DFT code", "energy_above_hull_meV_per_atom": 0, "magnetic_order_without_4f_moments": "none"}, "notes_on_the_results": {"notes": ["The conductivity would be 26% higher without four-phonon scattering, and unchanged in the relaxation-time approximation.", "Our own correction for the longest sound waves, which phono3py's mesh samples poorly, gives 14% of the conductivity.", "The grains' walls are taken to scatter every phonon. The conductivity in grains includes 0.43 W/(m K) of tunnelling, which was calculated again with the walls' scattering added to the modes' widths. The values by axis within one grain include tunnelling.", "Tunnelling isn't calculated again for the mean values without four-phonon scattering and with one isotope of each element, but is held at 0.43 W/(m K).", "By the fitted force constants, the lowest optical mode at Γ is 92 cm⁻¹, moving the atoms mostly along c, with 96% of its kinetic energy on Tm; and the lowest mode of the waves that double the cell, at q = (1, 0, 1/2) ≡ (0, 1, 1/2), is 58 cm⁻¹, with 78% of its kinetic energy on Tm and 22% on O (13% on O3). A mode can be low because its atoms are heavy, so these shares needn't show which atom is held most loosely.", "A separate calculation of its harmonic spectrum, by frozen waves, found no imaginary mode at its own wavevectors."]}, "run_times": {"this_property": ["Drawing of randomly displaced supercells: 2 s on 4 vCPUs (AMD EPYC).", "Our DFT code, r²SCAN single point, 48 runs: from 7 s (55 atoms, 2×2×2 k-mesh) to 16 s (55 atoms, 12 k-points) on 16 vCPUs, summing to 7.6 min.", "Our DFT code, r²SCAN single point, 84 runs: from 10 s (44 atoms, 4 k-points) to 24 s (44 atoms, 2×2×2 k-mesh) on 4 vCPUs (AMD EPYC), summing to 23 min.", "Our DFT code, r²SCAN DFPT permittivity and Born charges with their ground state (11 atoms, 75 k-points): 39 s on 16 vCPUs (AMD EPYC).", "phono3py and FourPhonon, phonon Boltzmann transport with three-phonon scattering and randomly sampled four-phonon processes, after a fit of force constants to given forces (11 atoms, 770 three-phonon q-points): 6.0 min on 16 vCPUs (AMD EPYC).", "Together these used 5.4 vCPU-hours."]}}